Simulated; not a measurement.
{"material": "amorphous Si₉₅Mg₅ oxide", "family": "silicate glasses and oxynitrides", "design": {"base": "Si", "second": "Mg", "second_percent": 5, "third": null, "third_percent": 0, "fourth": null, "fourth_percent": 0, "nitrogen": 0}, "nominal_atomic_percent": {"Mg": 1.69, "O": 66.1, "Si": 32.2}, "method": "One cell of this glass, which learned potentials quenched from the melt and DFT then relaxed. One cell's values scatter about the glass's. Springs kept the hot anions from pairing. So fast a quench leaves more disorder than a real glass has, and the composition may really crystallise or unmix. VASP then calculated the cells in r²SCAN+rVV10 at one k-point, without spin. A learned potential proposes how the ions follow a strain or a field, and directions in which it slides are pinned. That can leave one cell's modulus a fifth too high. The moduli are Voigt's averages, an upper bound. Neighbours are counted within 1.32 times the cation's usual distance to its three nearest anions, and their means are over the cations. The mean bond length averages each kind of bond's median. The formation energy is from the elements' crystals and molecules, with no correction. The electrons' responses are plain r²SCAN's. The spectrum is of independent electrons on a finer mesh, with the empty bands raised by HSE06's shift. Tauc's line is fitted where α is 30,000 to 200,000 per cm, and no gap is given where it ends well below the cells' lowest transitions. The index is at 633 nm, from ε∞ in a finite field, with that spectrum's dispersion.", "check_against_measurements": {"summary": "Against measurements on dense films and bulk glasses of oxides and oxynitrides, this method's mean error, and its root-mean-square error in a change, were: density 1% low and 5% (45 cases); Young's modulus 18% low and 21% (29 cases); index 1% high and 3% (34 cases); dielectric constant κ 3% low and 37% (76 cases); Tauc gap 13% low and 23% (31 cases, and 1 with no value). Over amorphous materials of all sorts, they were 1% high and 2% for 50 bond lengths, and 1% high and 13% for 53 coordination numbers. No formation energy or thermal conductivity was compared.", "properties": {"density": {"bar": "met", "least_change_taken_as_resolved": "12%"}, "Young's modulus": {"bar": "missed, with an error in a change of 21% (23% among films), against a bar of 11% and 64% for predicting no change", "least_change_taken_as_resolved": "26%"}, "refractive index": {"bar": "missed, with an error in a change of 4.1% among films, against a bar of 3.5% and 19% for predicting no change", "least_change_taken_as_resolved": "7%"}, "dielectric constant κ": {"bar": "missed, with an error in a change of 37% (45% among films), against a bar of 15% and 90% for predicting no change", "least_change_taken_as_resolved": "57%"}, "Tauc gap": {"bar": "missed, with an error in a change of 23%, against a bar of 9% and 39% for predicting no change", "least_change_taken_as_resolved": "26%"}, "mean bond length": {"bar": "missed, with an error in a change of 2.7% among films, against a bar of 2% and 22% for predicting no change", "least_change_taken_as_resolved": "4%"}, "mean coordination number": {"bar": "missed, with an error in a change of 13% (15% among films), against a bar of 10% and 69% for predicting no change", "least_change_taken_as_resolved": "17%"}}}, "atoms_in_the_cell": {"Mg": 1, "O": 67, "Si": 33}, "density_g_per_cm3": 2.297, "youngs_modulus_gpa": 76.141, "mean_coordination": 3.971, "mean_bond_length_angstrom": 1.626, "formation_energy_ev_per_atom": -2.97, "static_dielectric_constant": 4.071, "refractive_index": 1.481, "tauc_gap_ev": 7.832, "bulk_modulus_gpa": 40.674, "shear_modulus_gpa": 32.046, "electronic_dielectric_constant": 2.172, "hse06_gap_between_levels_at_gamma_ev": 6.677, "failures": [], "structure_from_the_learned_potential": {"cubic_cell_side_angstrom": 11.372, "positions_angstrom": {"Mg": [[6.659, 6.365, 4.58]], "O": [[9.029, 2.561, 4.567], [0.141, 10.304, 1.058], [3.054, 7.884, 8.354], [0.664, 10.18, 5.363], [8.297, 9.568, 8.437], [3.438, 6.224, 1.202], [0.8, 7.526, 5.405], [3.386, 5.414, 9.466], [9.577, 0.716, 0.17], [7.918, 0.589, 9.569], [10.596, 10.709, 8.53], [4.815, 1.263, 0.114], [2.706, 2.849, 9.982], [0.742, 0.968, 10.145], [6.386, 9.881, 10.128], [4.129, 3.804, 7.796], [8.986, 10.136, 1.724], [3.055, 5.393, 3.674], [7.272, 4.97, 1.109], [6.378, 0.423, 5.055], [9.29, 4.114, 2.557], [4.66, 10.234, 0.814], [1.196, 4.758, 5.235], [1.481, 9.895, 9.179], [10.962, 1.152, 5.543], [10.063, 5.233, 8.975], [0.79, 0.725, 3.2], [8.939, 6.679, 2.031], [8.42, 1.005, 6.497], [9.245, 11.253, 4.159], [5.771, 0.446, 2.521], [3.707, 3.448, 5.331], [10.351, 7.9, 8.528], [9.744, 4.991, 0.123], [4.706, 10.051, 4.142], [2.257, 0.765, 5.291], [1.946, 7.103, 10.593], [10.556, 5.973, 6.552], [6.081, 2.452, 6.553], [6.371, 11.277, 7.685], [5.545, 7.685, 5.267], [2.983, 8.613, 5.268], [3.909, 1.368, 7.097], [7.24, 2.248, 0.087], [1.38, 0.749, 7.719], [7.208, 9.772, 3.559], [10.755, 6.165, 3.846], [9.252, 2.856, 9.958], [1.364, 9.167, 3.257], [8.047, 5.136, 4.733], [1.047, 6.186, 8.317], [2.312, 8.762, 0.991], [2.076, 2.98, 3.349], [3.125, 10.283, 7.161], [4.488, 8.02, 11.007], [5.236, 3.485, 10.081], [3.195, 0.763, 2.157], [5.156, 3.489, 1.298], [9.762, 9.513, 10.648], [1.41, 2.206, 0.942], [3.961, 10.132, 9.582], [11.251, 7.776, 1.754], [6.9, 3.364, 3.244], [9.589, 8.592, 3.725], [0.315, 3.622, 10.368], [4.119, 7.779, 3.088], [5.514, 5.594, 2.932]], "Si": [[3.995, 6.24, 2.711], [2.484, 4.095, 4.444], [7.204, 10.657, 8.945], [0.685, 11.288, 8.912], [2.365, 6.615, 9.119], [9.981, 10.537, 0.522], [4.574, 0.345, 1.43], [10.163, 7.315, 2.868], [2.92, 9.484, 8.547], [4.918, 9.572, 10.74], [3.823, 3.866, 9.367], [8.851, 5.175, 1.425], [3.074, 7.526, 0.293], [6.03, 10.869, 3.809], [8.514, 1.597, 10.66], [1.31, 2.394, 10.703], [6.22, 4.316, 2.152], [0.771, 0.343, 4.79], [9.387, 1.14, 5.198], [0.914, 9.031, 1.727], [8.789, 9.956, 3.308], [10.817, 6.376, 8.107], [2.675, 0.416, 6.81], [8.355, 3.834, 3.881], [1.465, 8.863, 4.832], [5.66, 2.624, 0.0], [6.789, 0.963, 6.507], [10.181, 4.165, 10.181], [1.872, 1.673, 2.402], [4.41, 8.507, 4.532], [9.798, 9.362, 9.019], [0.168, 6.05, 5.262], [4.478, 2.793, 6.617]]}}, "structure_relaxed_by_dft": {"cubic_cell_side_angstrom": 11.351, "positions_angstrom": {"Mg": [[6.64, 6.355, 4.611]], "O": [[8.999, 2.548, 4.568], [0.154, 10.3, 1.048], [3.059, 7.865, 8.337], [0.65, 10.161, 5.366], [8.275, 9.546, 8.406], [3.422, 6.206, 1.204], [0.784, 7.508, 5.4], [3.371, 5.401, 9.461], [9.562, 0.729, 0.175], [7.898, 0.581, 9.557], [10.57, 10.698, 8.486], [4.796, 1.249, 0.109], [2.706, 2.826, 9.949], [0.736, 0.961, 10.119], [6.372, 9.85, 10.105], [4.123, 3.808, 7.774], [8.982, 10.117, 1.722], [3.039, 5.399, 3.676], [7.246, 4.952, 1.11], [6.377, 0.442, 5.045], [9.264, 4.093, 2.552], [4.667, 10.197, 0.833], [1.192, 4.735, 5.232], [1.467, 9.868, 9.141], [10.958, 1.17, 5.546], [10.041, 5.231, 8.962], [0.775, 0.726, 3.193], [8.919, 6.665, 2.02], [8.419, 0.989, 6.506], [9.249, 11.226, 4.164], [5.768, 0.463, 2.514], [3.713, 3.447, 5.311], [10.335, 7.89, 8.494], [9.726, 4.972, 0.126], [4.691, 10.053, 4.144], [2.268, 0.748, 5.268], [1.928, 7.097, 10.567], [10.522, 5.949, 6.532], [6.091, 2.465, 6.547], [6.344, 11.262, 7.673], [5.536, 7.694, 5.275], [2.97, 8.594, 5.262], [3.922, 1.371, 7.078], [7.221, 2.239, 0.102], [1.393, 0.749, 7.694], [7.194, 9.763, 3.548], [10.748, 6.142, 3.82], [9.219, 2.854, 9.93], [1.354, 9.158, 3.254], [8.042, 5.137, 4.722], [1.045, 6.174, 8.281], [2.317, 8.748, 0.99], [2.079, 2.973, 3.338], [3.148, 10.262, 7.147], [4.484, 7.986, 10.983], [5.229, 3.479, 10.065], [3.182, 0.743, 2.158], [5.127, 3.475, 1.305], [9.749, 9.511, 10.614], [1.415, 2.201, 0.933], [3.934, 10.114, 9.593], [11.232, 7.765, 1.74], [6.875, 3.353, 3.251], [9.58, 8.571, 3.721], [0.313, 3.611, 10.338], [4.116, 7.778, 3.085], [5.498, 5.586, 2.94]], "Si": [[3.985, 6.238, 2.711], [2.48, 4.088, 4.434], [7.183, 10.632, 8.924], [0.68, 11.27, 8.879], [2.355, 6.601, 9.096], [9.969, 10.528, 0.517], [4.564, 0.336, 1.433], [10.146, 7.297, 2.856], [2.918, 9.465, 8.532], [4.911, 9.542, 10.731], [3.818, 3.857, 9.347], [8.827, 5.159, 1.422], [3.066, 7.506, 0.29], [6.021, 10.863, 3.803], [8.491, 1.597, 10.643], [1.31, 2.384, 10.676], [6.195, 4.304, 2.158], [0.77, 0.343, 4.784], [9.381, 1.135, 5.202], [0.916, 9.022, 1.719], [8.78, 9.936, 3.308], [10.791, 6.362, 8.082], [2.692, 0.413, 6.79], [8.333, 3.823, 3.881], [1.452, 8.845, 4.828], [5.64, 2.613, 0.007], [6.786, 0.967, 6.502], [10.158, 4.156, 10.158], [1.864, 1.665, 2.395], [4.4, 8.508, 4.532], [9.778, 9.35, 8.985], [0.162, 6.026, 5.248], [4.486, 2.797, 6.598]]}}, "run_times": ["melt and quench on the learned potential PET-MAD-S 1.6 (with VASP's single points, to correct its pressure), 5 runs (100 to 101 atoms): 4,221 to 4,540 s each on 4 vCPUs (AMD EPYC).", "r²SCAN+rVV10 relaxation in VASP, 6 runs (100 to 101 atoms): 286 to 644 s each on 16 vCPUs (AMD EPYC, Intel Xeon).", "r²SCAN response to a field in VASP, 4 runs (100 to 101 atoms): 786 to 1,847 s each on 16 vCPUs (AMD EPYC, Intel Xeon).", "r²SCAN+rVV10 force constants in VASP, 4 runs (100 to 101 atoms): 409 to 690 s each on 16 vCPUs (AMD EPYC, Intel Xeon).", "r²SCAN+rVV10 elastic constants in VASP, 6 runs (100 to 101 atoms): 591 to 1,099 s each on 16 vCPUs (AMD EPYC, Intel Xeon).", "HSE06 levels in VASP, 4 runs (100 to 101 atoms): 133 to 176 s each on 16 vCPUs (AMD EPYC, Intel Xeon).", "r²SCAN optical spectrum in VASP, 4 runs (100 to 101 atoms): 342 to 1,166 s each on 16 vCPUs (AMD EPYC, Intel Xeon).", "r²SCAN response to a field in VASP (again, by damped steps, as the Born charges had missed their sum rule), 2 runs (100 to 101 atoms): 1,650 to 3,247 s each on 16 vCPUs (AMD EPYC).", "melt and quench on the learned potential PET-MAD-S 1.6 (100 atoms): 3,268 s on 4 vCPUs (Intel Xeon)."]}